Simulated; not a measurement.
{"formula": "V4Mo2O13", "space_group": "P1", "property": "dielectric response", "method": {"name": "r²SCAN+U (U = 1 eV on V and 2.7 eV on Mo) finite displacements for the vibrations and the Born charges, by forces and Berry phases, and HSE06 perturbation theory for the electronic permittivity, at 0 K, in its magnetic order", "program": "dft", "known_error": "In our tests of this method on magnetic insulators in which HSE06 gave a value, most of them with a U, the electronic permittivity was typically 5% from the measured one (12 crystals, whose mean errors reached 10%), and the static one typically 7% (15, many measured at room temperature, whose mean errors reached 21%)."}, "notes": ["Perturbation theory here doesn't take r²SCAN with spin, so the electronic permittivity is HSE06's, on the same structure.", "The indices and the reflectance, at normal incidence, hold well below the gap and above the vibrations, and the polarisability is by Clausius and Mossotti's relation. A single permittivity is a mean over directions, and the single index and the reflectance follow from the mean electronic permittivity. The principal indices are listed lowest first, and the birefringence is their spread.", "Tensors have x along a and y in the plane of a and b, and a Born tensor is that of the atom at its site's listed position, with a row for each direction of the field. An element's sites are numbered in the structure's order.", "The listed frequencies are harmonic, at Γ and transverse, with each degenerate set given once. Stability away from Γ wasn't calculated.", "The static permittivity is for a cell that keeps its shape, so it leaves out any part from a piezoelectric strain.", "The remaining notes are on the crystal's structure and ground state.", "In our tests on oxides, the gap in r²SCAN with a U missed measured ones by 0.5 eV on average, and was about as often too wide as too narrow.", "r²SCAN+U can choose the wrong magnetic order, or give one to a crystal that really has none."], "caution": "Some of these results are doubtful; see the notes after them.", "values": {"static_permittivity": 11.9, "electronic_permittivity": 5.18, "ionic_permittivity": 6.71, "refractive_index": 2.28, "principal_refractive_indices": [2.132, 2.264, 2.42], "birefringence": 0.288, "reflectance_below_the_gap": 0.152, "electronic_polarisability_Å3_per_formula_unit": 32.7, "static_permittivity_tensor": [[13.4, 2.9, 0.1], [2.9, 11.2, -0.4], [0.1, -0.4, 11.0]], "electronic_permittivity_tensor": [[5.25, 0.29, -0.55], [0.29, 4.96, 0.09], [-0.55, 0.09, 5.32]], "born_charges_e": [{"site": "V1", "mean": 3.5, "tensor": [[3.46, 0.77, -0.54], [-0.24, 3.42, 0.37], [0.2, 0.1, 3.63]]}, {"site": "V2", "mean": 4.34, "tensor": [[5.28, 0.46, -0.59], [1.52, 4.08, -0.85], [-0.04, 0.13, 3.67]]}, {"site": "V3", "mean": 4.23, "tensor": [[3.84, 0.84, -0.63], [-0.01, 4.03, 0.96], [-0.2, -0.29, 4.81]]}, {"site": "V4", "mean": 3.43, "tensor": [[3.74, 1.95, 2.11], [1.34, 4.14, 0.39], [1.33, -0.92, 2.42]]}, {"site": "Mo1", "mean": 4.54, "tensor": [[4.53, -0.07, 0.18], [0.62, 4.56, 0.19], [-0.7, 0.06, 4.53]]}, {"site": "Mo2", "mean": 4.97, "tensor": [[4.86, -0.1, -0.54], [0.4, 5.13, -0.7], [0.36, -0.53, 4.91]]}, {"site": "O1", "mean": -1.48, "tensor": [[-0.74, 0.17, -0.67], [0.22, -1.02, -0.79], [-0.2, -0.03, -2.68]]}, {"site": "O2", "mean": -1.98, "tensor": [[-2.75, 2.15, 0.44], [1.85, -2.34, -0.31], [1.07, -0.88, -0.84]]}, {"site": "O3", "mean": -2.05, "tensor": [[-1.85, -1.51, 0.19], [-0.72, -2.29, 0.99], [0.44, 1.37, -2.02]]}, {"site": "O4", "mean": -2.43, "tensor": [[-2.05, -1.84, 0.68], [-0.87, -2.63, 1.14], [1.0, 2.16, -2.6]]}, {"site": "O5", "mean": -2.33, "tensor": [[-2.59, 1.81, -0.09], [1.91, -2.66, 0.8], [0.01, -0.14, -1.75]]}, {"site": "O6", "mean": -1.17, "tensor": [[-0.47, 0.16, 0.64], [-0.11, -1.09, -0.65], [-0.15, -0.82, -1.94]]}, {"site": "O7", "mean": -2.05, "tensor": [[-3.29, -1.56, 0.19], [-1.52, -1.71, 0.51], [0.33, 0.69, -1.16]]}, {"site": "O8", "mean": -1.6, "tensor": [[-1.03, -0.15, 0], [-0.21, -0.96, -0.39], [-0.62, 0.72, -2.81]]}, {"site": "O9", "mean": -1.59, "tensor": [[-2.06, -1.16, -0.62], [-1.79, -1.94, -0.62], [-1.03, -0.24, -0.78]]}, {"site": "O10", "mean": -1.53, "tensor": [[-1.58, 0.1, 0.39], [0.42, -1.22, -0.45], [0.59, -0.25, -1.79]]}, {"site": "O11", "mean": -1.69, "tensor": [[-2.26, -0.87, -0.61], [-1.52, -1.69, -0.52], [-1.49, -0.88, -1.13]]}, {"site": "O12", "mean": -2.6, "tensor": [[-2.87, 1.36, -0.04], [0.45, -1.46, 0.35], [-0.54, 0.11, -3.47]]}, {"site": "O13", "mean": -2.5, "tensor": [[-2.17, -2.49, -0.49], [-1.74, -4.34, -0.45], [-0.36, -0.36, -1.0]]}], "infrared_active_frequencies_cm-1": [86, 102, 110, 129, 135, 147, 156, 167, 170, 179, 195, 206, 212, 223, 238, 254, 262, 267, 276, 281, 286, 295, 301, 316, 321, 329, 338, 352, 361, 369, 371, 387, 390, 405, 412, 417, 433, 445, 459, 480, 517, 565, 605, 666, 729, 745, 771, 779, 835, 842, 864, 887, 908, 922], "permittivity_that_each_adds": [0.0, 0.07, 0.04, 0.06, 0.04, 0.05, 0.03, 0.19, 0.04, 0.12, 0.33, 0.07, 0.19, 0.57, 0.15, 0.2, 0.07, 0.05, 0.14, 0.09, 0.13, 0.09, 0.01, 0.03, 0.08, 0.08, 0.18, 0.08, 0.63, 0.02, 0.15, 0.05, 0.02, 0.02, 0.08, 0.06, 0.07, 0.02, 0.12, 0.33, 0.24, 0.26, 0.26, 0.13, 0.28, 0.1, 0.12, 0.03, 0.15, 0.15, 0.06, 0.09, 0.08, 0.01], "other_optical_frequencies_cm-1": [], "highest_polar_longitudinal_frequency_cm-1": 978}, "structure": {"cell": {"a": 5.064, "b": 5.226, "c": 9.137, "alpha": 99.43, "beta": 89.63, "gamma": 98.81}, "sites": [["V", "1a", 0, 0, 0], ["V", "1a", 0.1394, 0.7737, 0.6768], ["V", "1a", 0.5086, 0.2395, 0.2517], ["V", "1a", 0.7331, 0.1103, 0.6195], ["Mo", "1a", 0.0408, 0.718, 0.3205], ["Mo", "1a", 0.4609, 0.5124, 0.9103], ["O", "1a", 0.0115, 0.912, 0.5005], ["O", "1a", 0.2089, 0.4558, 0.3297], ["O", "1a", 0.2061, 0.9255, 0.1949], ["O", "1a", 0.2867, 0.321, 0.0391], ["O", "1a", 0.2827, 0.778, 0.8833], ["O", "1a", 0.4775, 0.3031, 0.7445], ["O", "1a", 0.4722, 0.8203, 0.6048], ["O", "1a", 0.602, 0.1795, 0.4139], ["O", "1a", 0.7123, 0.597, 0.2584], ["O", "1a", 0.7369, 0.122, 0.1122], ["O", "1a", 0.7894, 0.6347, 0.9693], ["O", "1a", 0.9353, 0.0217, 0.7832], ["O", "1a", 0.9712, 0.4698, 0.6383]], "relaxed_in": "r²SCAN+U (U = 1 eV on V and 2.7 eV on Mo)", "starting_structure": "a calculated one from the Open Quantum Materials Database"}, "ground_state": {"method": "r²SCAN+U", "program": "dft", "energy_above_hull_meV_per_atom": 101, "magnetic_order": "ferromagnetic", "kind_of_order_is_decided_in_this_method": false}, "notes_on_the_results": {"notes": ["Of the 6.71 that the ions add to the mean permittivity, 0.63 comes from the vibration at 361 cm⁻¹ (kinetic energy 57% O and 40% V) and 0.57 from that at 223 cm⁻¹ (53% V and 38% O). The lowest vibration that adds 0.1 or more is at 167 cm⁻¹ (55% O, 28% V and 18% Mo), and adds 0.19. The polar vibrations' mean frequency, weighted by what each adds and taken over inverse squares, is 285 cm⁻¹. That leaves out those under 110 cm⁻¹, which together add only 0.07.", "The lowest optical vibration's kinetic energy is 52% Mo, 35% O and 13% V, and the highest one's 88% O and 12% Mo.", "Where the gap without exact exchange is narrow or closed, as it is here, HSE06's electronic permittivity can be far off.", "A comparison in PBEsol, with a U of 4.38 eV on Mo and 2.4 eV on V, on the crystal relaxed again, gave no result. In PBEsol+U the least direct gap is only 0.28 eV, under our limit of 0.3 eV, below which the response to a field may not be converged. That relaxation, and any run in PBEsol with phonons or Berry phases, count in this record's times, but not in its values.", "The remaining notes are on the crystal's structure and ground state.", "The magnetic order is undecided, since the lowest states are too close to rank with confidence.", "The gap depends on the order: in r²SCAN+U and on the same k-points, another state, with opposed spins and no net moment, has a gap that is 0.16 eV wider."]}, "run_times": {"this_property": ["r²SCAN+U finite-difference Γ-point phonons with their ground state (19 atoms, 168 k-points, spin-polarised): 52 min on 16 vCPUs (AMD EPYC).", "r²SCAN+U single point with Berry-phase polarisation, 115 runs (19 atoms, 224 k-points, spin-polarised): 46 s to 1.7 min each on 16 vCPUs, summing to 2.1 h.", "HSE06 single point (19 atoms, 40 k-points, spin-polarised): 19 min on 16 vCPUs (AMD EPYC).", "HSE06 DFPT permittivity and Born charges with their ground state (19 atoms, 40 k-points, further k-points of its own for the field's response, spin-polarised): 12 min on 32 vCPUs (AMD EPYC).", "PBEsol+U single point, 10 runs (19 atoms, spin-polarised): from 9 s (24 k-points, light settings) to 3.3 min (168 k-points) on 4 vCPUs, summing to 7.5 min.", "PBEsol+U search for the lowest filling of the orbitals, 2 runs (19 atoms, 12 k-points, spin-polarised, light settings): 14 s to 2.7 min each on 4 vCPUs (Intel Xeon).", "PBEsol+U relaxation (19 atoms, 90 k-points, spin-polarised, 7 steps): 29 s on 16 vCPUs (AMD EPYC).", "PBEsol+U single point with band energies, 3 runs (19 atoms, 168 k-points, spin-polarised): from 1.7 min (bands at 46 k-points) to 8.6 min (bands at 299 k-points) on 4 vCPUs (Intel Xeon), summing to 12 min.", "Together these used 61 vCPU-hours."]}}